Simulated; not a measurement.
{"formula": "Mn6O5F7", "space_group": "Amm2", "property": "magnetic moments under pressure", "method": {"name": "r²SCAN+U (U = 1.7 eV on Mn), from cells of slightly less and more volume with the shape and atoms relaxed, at 0 K", "program": "dft", "known_error": "In our tests of r²SCAN on three strongly magnetic metals, the net moment's fall with pressure was within 12% of the measured one in two of them, but three times too small in YFe₂, and in 29 crystals whose d ln m/d ln V was 1 or more, another meta-GGA found no magnetic order in half, and typically differed by a factor of two in the rest."}, "notes": ["The remaining notes are on the crystal's structure and ground state.", "r²SCAN+U can choose the wrong magnetic order, or give one to a crystal that really has none."], "caution": "The crystal's structure or ground state is in some doubt; see the notes after the results.", "structure": {"cell": {"a": 9.193, "b": 7.145, "c": 6.257}, "sites": [["Mn", "2a", 0, 0, 0], ["Mn", "2b", 0.5, 0, 0.471], ["Mn", "4c", 0.1762, 0, 0.4695], ["Mn", "4c", 0.3351, 0, 0.9705], ["O", "2a", 0, 0, 0.2923], ["O", "4c", 0.3355, 0, 0.6689], ["O", "4c", 0.3367, 0, 0.2715], ["F", "2a", 0, 0, 0.6831], ["F", "4e", 0.5, 0.1879, 0.97], ["F", "8f", 0.1644, 0.1894, 0.9776]], "relaxed_in": "r²SCAN+U (U = 1.7 eV on Mn)", "starting_structure": "a calculated one from the Materials Project"}, "values": {"log_moment_slope_with_log_volume": 0.2, "hydrostatic_bulk_modulus_GPa": 116}, "ground_state": {"method": "r²SCAN+U", "program": "dft", "energy_above_hull_meV_per_atom": 38, "magnetic_order": "antiferromagnetic", "kind_of_order_is_decided_in_this_method": false}, "notes_on_the_results": {"notes": ["With 2% less and more volume (steps of 0.02 in ln V), and the shape and atoms relaxed, in the same magnetic order, the pressure changes by +2.50 and −2.16 GPa, which is a bulk modulus of 116 GPa. Each 1% of volume changes a by 0.20%, b by 0.61% and c by 0.20%.", "The integral of the spin density's size, which is 1.43 μB per atom, changes by −0.39% when squeezed and by +0.39% when stretched, so d ln m/d ln V is 0.20.", "The remaining notes are on the crystal's structure and ground state.", "The magnetic order is undecided, since the lowest states are too close to rank with confidence.", "The crystal comes out as a metal with its U, which suits insulators: a U favours moments, and an order of charges or orbitals that would open a gap can be missed."]}, "run_times": {"this_property": ["r²SCAN+U relaxation in a fixed cell, 6 runs (36 atoms, 240 k-points, spin-polarised): from 2.4 min (3 steps) to 8.0 min (7 steps) on 16 vCPUs (Intel Xeon), summing to 28 min."]}}